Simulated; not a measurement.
{"formula": "Ca2Sn", "space_group": "P6_3/mmc", "property": "band gap", "method": {"name": "HSE06, without phonons or spin–orbit coupling, but for the values that name the coupling", "program": "dft", "known_error": "In our tests HSE06 closed several narrow gaps, of up to 0.3 eV, and an optical one of 0.75 eV. A zero can also be false where the real crystal has a lower symmetry."}, "caution": "The crystal's structure or ground state is in some doubt; see the notes after the results.", "values": {"band_gap_eV": 0.0, "band_gap_with_spin_orbit_eV": 0.0}, "measured": ["Measured on Ca2Sn (Pnma): band gap 0.9 eV (298 K, from conductivity slope or optical absorption edge, not stated which).", "Measured on Ca2Sn (PbCl2 type, Pnma): band gap 0.9 eV.", "Measured on Ca2Sn (Pnma): band gap 0.9 eV (298 K)."], "structure": {"cell": {"a": 5.378, "c": 7.194}, "sites": [["Ca", "2a", 0, 0, 0], ["Ca", "2c", "1/3", "2/3", 0.25], ["Sn", "2d", "1/3", "2/3", 0.75]], "relaxed_in": "r²SCAN", "starting_structure": "a calculated one from the Alexandria database"}, "ground_state": {"method": "r²SCAN", "program": "dft", "energy_above_hull_meV_per_atom": 18, "band_gap_eV": 0.0, "band_gap_with_spin_orbit_eV": 0.0, "magnetic_order": "none"}, "notes_on_the_results": {"notes": ["The valence and conduction bands overlap, by at least 0.67 eV.", "When HSE06 is made self-consistent with spin–orbit coupling, any gap is still under 0.05 eV.", "The remaining notes are on the crystal's structure and ground state.", "The crystal lies 18 meV per atom above another structure of this formula, one from the Materials Project in space group Pnma."]}, "run_times": {"this_property": ["HSE06 single point with band energies (6 atoms, 100 k-points, bands at 4 k-points): 14 s on 16 vCPUs (AMD EPYC).", "HSE06+SOC single point with band energies (6 atoms, 100 k-points, bands at 2 k-points): 98 s on 16 vCPUs (AMD EPYC).", "Together these used 30 vCPU-minutes."]}}